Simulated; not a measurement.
{"formula": "Cs2CdGe3S8", "space_group": "P2_12_12_1", "property": "the band gap in LAK, TASK, mTASK or HLE17, semilocal stand-ins for a hybrid", "method": {"name": "a meta-GGA made for gaps, starting from the crystal as relaxed in r²SCAN+rVV10", "program": "VASP 6.6.1", "settings": {"functional": "TASK"}, "run_in": "TASK", "in_general": "Each meta-GGA is self-consistent on the ground state's structure and magnetic order, without spin–orbit coupling. Against measured gaps, our mean signed errors for s–p semiconductors and for insulators over 4.5 eV were: TASK +0.1 and −0.5 eV, mTASK +0.4 and +0.5, LAK −0.2 and −2.4, HLE17 −0.3 and −1.7, and r²SCAN −0.6 and −2.5. All were low for oxides with empty d shells, and TASK averaged −0.7 in oxides and fluorides. VASP gives the levels, and our own scripts find the band edges. Any check in GPAW calls Libxc through a wrapper of our own for LAK and HLE17, and makes some of its PAW files afresh."}, "structure": {"cell": {"a": 7.422, "b": 12.317, "c": 17.122}, "sites": [["Cs", "4a", 0.2314, 0.1901, 0.3485], ["Cs", "4a", 0.2466, 0.1273, 0.9469], ["Cd", "4a", 0.026, 1, 0.6527], ["Ge", "4a", 0.0258, 0.5291, 0.3455], ["Ge", "4a", 0.2339, 0.5503, 0.6762], ["Ge", "4a", 0.2398, 0.5582, 0.017], ["S", "4a", 0.0025, 0.1216, 0.7713], ["S", "4a", 0.0056, 0.4186, 0.2383], ["S", "4a", 0.0088, 0.1201, 0.5319], ["S", "4a", 0.0095, 0.4094, 0.4477], ["S", "4a", 0.2137, 0.1309, 0.1506], ["S", "4a", 0.2153, 0.3744, 0.6377], ["S", "4a", 0.2317, 0.382, 0.0539], ["S", "4a", 0.2369, 0.3696, 0.8428]], "relaxed_in": "r²SCAN+rVV10", "starting_structure": "a measured one from the Crystallography Open Database"}, "values": {"band_gap_in_TASK_in_eV": 3.29, "excess_of_the_least_direct_gap_over_the_band_gap_in_TASK_in_eV": 0}, "notes_on_the_results": {"notes": ["Band gap in TASK, by VASP, on the structure that r²SCAN+rVV10 gave: 3.29 eV, direct, at a point near k = (0, 0.33, 0). Here k is in the reciprocal axes of the conventional cell.", "Band gap in r²SCAN+rVV10 itself, by our DFT code in the ground state: 2.69 eV, direct, at a point near k = (0, 0.22, 0)."]}, "run_times": {"this_calculation": ["VASP, TASK ground state and band-edge search (56 atoms, 8 k-points): 2.5 h on 16 vCPUs (AMD EPYC)."]}}